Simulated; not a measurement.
{"formula": "NiMn2O4", "space_group": "Imma", "property": "refractive index and optical absorption", "method": {"name": "r²SCAN+U by independent particles, moved to HSE06's gap, without excitons, local fields, phonons or spin–orbit coupling", "program": "dft", "known_error": "We have no test on magnets, and in our tests on 54 other crystals with direct gaps over 1.2 eV, it missed the refractive index measured below the gap by 3% on average."}, "notes": ["In a magnet one shift for all transitions is crude, and those within an ion's own shell, which colour many such crystals, are missing.", "HSE06 can hold up moments and open a false gap in a compound that is really a metal, as many with one d electron or a mixed valence are.", "The onsets share the error of HSE06's gap. In our tests on 44 magnetic insulators of 3d metals, HSE06 missed the measured gap, mostly an edge of absorption, by 0.7 eV on average, and was usually too wide.", "Coordinates of k are in the reciprocal axes of the conventional cell.", "The remaining notes are on the crystal's structure and ground state.", "In our tests on oxides, the gap in r²SCAN with a U missed measured ones by 0.5 eV on average, and was about as often too wide as too narrow.", "r²SCAN+U can choose the wrong magnetic order, or give one to a crystal that really has none."], "structure": {"cell": {"a": 5.885, "b": 5.921, "c": 8.516}, "sites": [["Ni", "4a", 0, 0, 0], ["Mn", "4c", 0.25, 0.25, 0.25], ["Mn", "4e", 0, 0.25, 0.6149], ["O", "8h", 0, 0.0324, 0.2468], ["O", "8i", 0.2329, 0.25, 0.027]], "relaxed_in": "r²SCAN+U (U = 2.4 eV on Ni and 1.7 eV on Mn)", "starting_structure": "a calculated one from the Materials Project"}, "values": {"refractive_index_at_long_wavelengths": 2.58, "electronic_permittivity": 6.65, "refractive_index_at_589_nm": 3.15, "refractive_index_at_589_nm_by_polarisation": {"along a": 2.77, "along b": 3.54, "along c": 3.11}, "birefringence_at_long_wavelengths": 0.057, "birefringence_at_589_nm": 0.777, "abbe_number": null, "onset_of_direct_absorption_at_1_per_μm_eV": 1.76, "onset_above_band_gap_eV": 0.41, "onset_of_direct_absorption_at_10_per_μm_eV": 1.95, "direct_absorption_at_589_nm_per_μm": 15, "efficiency_of_an_ideal_solar_cell_0.5_μm_thick_by_direct_absorption_percent": 19.8}, "ground_state": {"method": "r²SCAN+U", "program": "dft", "energy_above_hull_meV_per_atom": 17, "magnetic_order": "ferrimagnetic"}, "notes_on_the_results": {"notes": ["Every transition is moved up by 0.81 eV, which makes the least direct gap 1.75 eV, as in HSE06. The band gap in HSE06 is 1.35 eV, and without phonons nothing is absorbed between the two.", "The transition across r²SCAN+U's least direct gap, at a point near k = (0.35, 0.37, 0), is weak: its Kane energy 2|p|²/m is 0.07 eV, as a mean over polarisations (0.00 along a, 0.00 along b and 0.21 along c). No transition at that point up to 3.0 eV higher has a mean Kane energy of 1 eV.", "The polarisations' onsets lie close together: their spread, from where one reaches 1 per μm to where all do, is 0.06 eV.", "Up to 9 eV, the mean ε₂, smoothed, has peaks of 6.6 at 2.6 eV, 4.7 at 6.5 eV and 4.7 at 7.2 eV.", "Light of 589 nm lies above the direct gap, so the index there is the real part of a complex one, which we haven't tested and which can change fast with the wavelength. The mean index doesn't rise from 656 nm to 486, where it is 3.28 and 2.85, so it has no Abbe number.", "Sunlight (AM1.5G) offers 34.7 mA/cm² above the band gap of 1.35 eV, of which a film 500 nm thick on a mirror, with no reflection at its front, absorbs 20.7 by direct transitions. With only the radiative loss of a perfect absorber with that gap, a film's efficiency would be 19.8%. With so indirect a gap a real film also absorbs with a phonon's help, as silicon does, and could be far more efficient.", "The remaining notes are on the crystal's structure and ground state.", "The crystal lies 17 meV per atom above another structure of this formula, one built by analogy with a form of NiAl₂O₄, in space group P4_122."]}, "run_times": {"this_property": ["HSE06 single point with band energies (14 atoms, 48 k-points, bands at 7 k-points, spin-polarised): 67 s on 16 vCPUs (AMD EPYC).", "r²SCAN+U single point with independent-particle optics (14 atoms, 245 k-points, 66 empty bands, spin-polarised): 26 min on 4 vCPUs (AMD EPYC).", "r²SCAN+U single point with independent-particle optics (14 atoms, 245 k-points, 1 k-point for the optics, 48 empty bands, spin-polarised): 38 s on 16 vCPUs (AMD EPYC).", "Together these used 2.2 vCPU-hours."]}}